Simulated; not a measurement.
{"formula": "As2Se3", "space_group": "C2/m", "property": "a dopant's or impurity's charge states, levels and formation energy", "of": {"defect": "I on Se's site", "site": ["Se", "4i", 0.131, 0, 0.966]}, "series": ["Guests on Se's site in As2Se3 (C2/m)", "I on Se's site in different crystals"], "results": {"r²SCAN+rVV10": {"method": {"name": "r²SCAN+rVV10 supercell at one k-point, searched from several starting structures in PBEsol, corrected for its size, and set against HSE06's band edges, with the energies of the states that are stable or nearly so from a larger supercell of 100 atoms at four k-points", "program": "VASP 6.6.1 for the supercells and the alignment of the band edges, and our DFT code for the host's permittivities, gap in HSE06 and competing phases, with our own scripts for the search, the relaxations and the size correction", "known_error": "As it's run here, 16 levels of single donors were 0.12 eV from measured ones on average, or 39% of their mean depth. It gave no value for 4 more, which may be the harder ones. For impurities of all sorts it missed our pass mark in Ge, since it lacked over a fifth of the levels and it often mistook the change from one guest to another: 29 levels were 24% of the gap off on average, and mostly too high. The tests of the method as it's run here weren't blind: the calculation, and our rules for which values count, were refined after results on those cases had been seen, though nothing was fitted to them. With earlier builds and no larger supercell, a blind test missed our pass mark on 20 donors, whose depths were 0.15 eV from measured ones on average (75% of the mean depth). Formation energies were checked only for 8 interstitial 3d metals in Si, and were 0.43 eV (16%) from measured ones on average, and mostly too low.", "formation_energies": "They are VASP's, all lowered by 0.01 eV, which is our DFT code's difference from it on single points at a charge of +1, each with its own elements. That is because VASP's PAW files here are lighter."}, "values": {"host_band_gap_in_HSE06_eV": 1.06, "stable_charges": [1, -1], "transition_levels": [{"charges": "+1/-1", "above_valence_band_eV": 0.76, "below_conduction_band_eV": 0.3}], "formation_energy_with_fermi_level_at_valence_band_top_eV": {"+1": 0.57, "-1": 2.08}, "formation_energy_with_fermi_level_in_mid_gap_eV": 1.1, "growth_for_these_energies": {"favours_the_defect": "most", "chemical_potentials_from_elements_at_0_K_eV": {"I": -1.06, "Se": -0.2}, "in_equilibrium_with": ["elemental As", "I₂ gas at 1000 K and 1 bar"]}}, "bader_charges": {"method": "Bader's partition of r²SCAN+rVV10's density in our DFT code, on VASP's structures and spins, in units of e. They are usually much smaller than formal charges.", "by_the_cell's_charge": {"+1": {"guest": -0.2, "atom_that_it_replaces": -0.4, "nearest_neighbours": [{"element": "As", "count": 3, "mean_charge": 0.66, "in_the_perfect_crystal": 0.66}]}, "−1": {"guest": -0.28, "atom_that_it_replaces": -0.4, "nearest_neighbours": [{"element": "As", "count": 3, "mean_charge": 0.62, "in_the_perfect_crystal": 0.66}, {"element": "Se", "count": 3, "mean_charge": -0.4, "in_the_perfect_crystal": -0.38}]}}}, "second_code": {"method": "Our DFT code repeated the stable states in r²SCAN+rVV10 as single points on VASP's structures and spins, with its own PAW files and its own energies of the elements. It then searched each for a lower electronic state, with the spin free and the atoms held. The structures, the band edges, any change in a larger supercell and any hydrogen-like estimate are taken from the first calculation, so those aren't checked.", "levels_above_valence_band": {"(+1/−1)": {"VASP_eV": 0.76, "dft_eV": 0.75, "difference_as_percent_of_the_gap": -0.3}}, "formation_energy_from_the_elements_in_mid_gap": {"VASP_eV": 0.26, "dft_eV": 0.24, "difference_as_percent": -5.8}, "search_by_charge": {"+1": "It found no state more than 0.05 eV lower.", "−1": "It found no state more than 0.05 eV lower."}}}, "HSE06": {"method": {"name": "HSE06 supercell at one k-point, with the atoms relaxed from where r²SCAN+rVV10 left them after a search in PBEsol, and corrected for its size, with r²SCAN+rVV10's changes of energy in a larger supercell of 100 atoms at four k-points", "program": "Our DFT code, after the semilocal runs in VASP 6.6.1, with our own scripts for the search, the relaxations and the size correction", "known_error": "As it's run here, 19 levels of single donors were 0.10 eV from measured ones on average, or 32% of their mean depth. It gave no value for 1 more, which may be the harder ones. For impurities of all sorts it missed our pass mark in Ge, since it lacked over a fifth of the levels and it often mistook the change from one guest to another: 30 levels were 24% of the gap off on average, and mostly too high. The tests of the method as it's run here weren't blind: the calculation, and our rules for which values count, were refined after results on those cases had been seen, though nothing was fitted to them. With an earlier build of VASP, no larger supercell and the atoms held, a blind test missed our pass mark on 20 donors, whose depths were 0.13 eV from measured ones on average (59% of the mean depth)."}, "values": {"host_band_gap_eV": 1.02, "stable_charges": [1, -1], "transition_levels": [{"charges": "+1/-1", "above_valence_band_eV": 0.78, "below_conduction_band_eV": 0.25}]}}, "DD-RSH-CAM": {"method": {"name": "DD-RSH-CAM supercell at one k-point, with the atoms relaxed from where r²SCAN+rVV10 left them after a search in PBEsol, and corrected for its size, with r²SCAN+rVV10's changes of energy in a larger supercell of 100 atoms at four k-points", "program": "Our DFT code, after the semilocal runs in VASP 6.6.1, with our own scripts for the search, the relaxations and the size correction", "known_error": "As it's run here, 20 levels of single donors were 0.15 eV from measured ones on average, or 50% of their mean depth, and mostly too deep. For impurities of all sorts it missed our pass mark in Ge, since it lacked over a fifth of the levels and it often mistook the change from one guest to another: 30 levels were 23% of the gap off on average, and mostly too high. The tests of the method as it's run here weren't blind: the calculation, and our rules for which values count, were refined after results on those cases had been seen, though nothing was fitted to them. With an earlier build of VASP, no larger supercell and the atoms held, a blind test missed our pass mark on 17 donors, whose depths were 0.19 eV from measured ones on average (79% of the mean depth)."}, "values": {"host_band_gap_eV": 0.94, "stable_charges": [1, -1], "transition_levels": [{"charges": "+1/-1", "above_valence_band_eV": 0.73, "below_conduction_band_eV": 0.21}]}}}, "agreement": "The functionals r²SCAN+rVV10, HSE06 and DD-RSH-CAM agree that this defect can turn positive (a donor level) or negative (an acceptor level), and that it is stable at a charge of +1 and −1. A level counts here however deep it is, and needn't dope the crystal. The one level that can be compared is (+1/−1): r²SCAN+rVV10, HSE06 and DD-RSH-CAM put it 72%, 76% and 78% of the way up their gaps, and differ by 6% of the gap. These results aren't independent: the hybrids start from r²SCAN+rVV10's structures and spins, or from each other's, and try no other charge, and r²SCAN+rVV10 takes HSE06's band edges.", "formation_energy_from_the_elements_in_mid_gap": {"about": "The guest comes from its element at 0 K, and any atom that it replaces returns to its own, so no compound limits their chemical potentials. The Fermi level is in the middle of HSE06's gap, and each method has its own lowest charge there. The elements have r²SCAN's structures and magnetic orders in each method, but for weak moments and moves worth under 0.05 eV, and any change that r²SCAN found in a larger supercell is added in each. Unless it's noted otherwise, the r²SCAN and rev-vdW-DF2 values are VASP's, shifted by our DFT code's difference from it on single points in r²SCAN. The HSE06 value comes from the same code and supercells as its levels, with no dispersion forces. The rev-vdW-DF2 value comes from single points in VASP on r²SCAN's structures and spins, at each charge within 0.5 eV of the lowest in r²SCAN. HSE06's and rev-vdW-DF2's formation energies haven't been checked against measurements.", "r²SCAN+rVV10": {"program": "VASP, shifted towards our DFT code", "charge": 1, "energy_eV": 0.24}, "HSE06": {"program": "our DFT code", "charge": 1, "energy_eV": 0.21, "by_charge_with_fermi_level_at_valence_band_top_eV": {"+1": -0.3, "−1": 1.25}}, "rev-vdW-DF2": {"program": "VASP, shifted towards our DFT code", "charge": 1, "energy_eV": 0.16}, "agreement": {"on_the_sign": "they agree", "spread_eV": 0.08, "spread_as_percent_of_the_mean_size": 39}}, "explaining_quantities": {"about": "These are for the first supercell, and the charges that came out stable, except those whose energy is only an estimate. Each functional relaxes from the last one's structure, and stops once it's predicted to gain under 8 meV more (16 in r²SCAN, after its first step), so distances may be a few hundredths of an Å off its own minimum, or still the last one's. One k-point can split bonds that should be equal, by as much as 6% for a soft centre in a narrow gap, and so a splitting of that size doesn't show a real distortion. A guest's move off its site may be false too. Orbitals are Kohn–Sham ones at the supercell's one k-point, which misses the band edges, and count from that functional's own valence-band top with no correction for the cell's charge, so they aren't transition levels. The nearest atoms needn't all be bonded.", "host_band_edges_on_r²SCAN+rVV10's_structure_with_the_mean_potentials_aligned": {"r²SCAN+rVV10": {"valence_band_top_eV": 0.0, "conduction_band_bottom_eV": 0.74}, "HSE06": {"valence_band_top_eV": -0.15, "conduction_band_bottom_eV": 0.91}}, "host_static_permittivity_in_r²SCAN_principal_values": [13.2, 77.5, 100.7], "r²SCAN+rVV10": {"moments_and_shares": "within VASP's atomic spheres", "nearest_atoms_of_the_replaced_atom_Å": {"As": [2.53, 2.61, 2.61]}, "by_charge": {"+1": {"nearest_atoms_Å": {"As": [2.87, 2.99, 3.0], "Se": [3.5, 3.5, 3.51]}, "guest_off_its_site_Å": 0.28, "largest_move_of_a_host_atom_Å": 0.22, "the_cell's_moment_μB": 0, "highest_filled_orbital": {"eV": -0.12, "percent_on_the_guest": 2}, "lowest_empty_orbital": {"eV": 1.03, "percent_on_the_guest": 1}}, "-1": {"nearest_atoms_Å": {"As": [2.9, 2.99, 3.17], "Se": [3.49, 3.52, 3.53]}, "guest_off_its_site_Å": 0.32, "largest_move_of_a_host_atom_Å": 0.58, "the_cell's_moment_μB": 0, "highest_filled_orbital": {"eV": 0.15, "percent_on_the_guest": 1}, "lowest_empty_orbital": {"eV": 0.96, "percent_on_the_guest": 1}}}}, "HSE06": {"moments_and_shares": "Hirshfeld's and Voronoi's, in our DFT code", "nearest_atoms_of_the_replaced_atom_Å": {"As": [2.51, 2.6, 2.6]}, "by_charge": {"+1": {"nearest_atoms_Å": {"As": [2.84, 3.01, 3.01], "Se": [3.5, 3.5, 3.52]}, "guest_off_its_site_Å": 0.32, "largest_move_of_a_host_atom_Å": 0.22, "the_cell's_moment_μB": 0, "highest_filled_orbital": {"eV": -0.15, "percent_on_the_guest": 2}, "lowest_empty_orbital": {"eV": 1.39, "percent_on_the_guest": 1}}, "-1": {"nearest_atoms_Å": {"As": [2.87, 3.0, 3.16], "Se": [3.48, 3.56, 3.57]}, "guest_off_its_site_Å": 0.36, "largest_move_of_a_host_atom_Å": 0.63, "the_cell's_moment_μB": 0, "highest_filled_orbital": {"eV": 0.07, "percent_on_the_guest": 1}, "lowest_empty_orbital": {"eV": 1.35, "percent_on_the_guest": 1}}}}, "DD-RSH-CAM": {"moments_and_shares": "Hirshfeld's and Voronoi's, in our DFT code", "nearest_atoms_of_the_replaced_atom_Å": {"As": [2.52, 2.6, 2.6]}, "by_charge": {"+1": {"nearest_atoms_Å": {"As": [2.84, 3.01, 3.01], "Se": [3.5, 3.5, 3.52]}, "guest_off_its_site_Å": 0.31, "largest_move_of_a_host_atom_Å": 0.21, "the_cell's_moment_μB": 0, "highest_filled_orbital": {"eV": -0.14, "percent_on_the_guest": 2}, "lowest_empty_orbital": {"eV": 1.3, "percent_on_the_guest": 1}}, "-1": {"nearest_atoms_Å": {"As": [2.9, 2.99, 3.16], "Se": [3.47, 3.56, 3.58]}, "guest_off_its_site_Å": 0.35, "largest_move_of_a_host_atom_Å": 0.63, "the_cell's_moment_μB": 0, "highest_filled_orbital": {"eV": 0.08, "percent_on_the_guest": 1}, "lowest_empty_orbital": {"eV": 1.27, "percent_on_the_guest": 1}}}}}, "structure": {"host": {"relaxed_in": "r²SCAN+rVV10", "relaxed_by": "our DFT code", "cell": {"a": 13.681, "b": 3.733, "c": 9.505, "beta": 94.74}, "sites": [["As", "4i", 0.1153, 0, 0.4327], ["As", "4i", 0.2954, 0, 0.8623], ["Se", "4i", 0.131, 0, 0.966], ["Se", "4i", 0.2728, 0, 0.3345], ["Se", "4i", 0.4666, 0, 0.7111]], "starting_structure": "a measured one from the Crystallography Open Database"}, "defect_in_r²SCAN+rVV10": {"supercell_vectors_Å": [[-0.808, 0.0, 9.471], [6.841, -9.333, 0.016], [6.841, 9.333, 0.016]], "the_16_nearest_atoms_from_the_guest_by_charge_Å": {"+1": [["As", 2.72, 0.0, -0.9], ["As", 1.22, -2.01, 1.86], ["As", 1.22, 2.01, 1.86], ["Se", -1.82, -1.86, -2.33], ["Se", -1.82, 1.87, -2.33], ["Se", -3.44, 0.0, 0.71], ["Se", 0.28, -3.75, 0.14], ["Se", 0.28, 3.75, 0.14], ["Se", 1.89, -1.88, -2.77], ["Se", 1.89, 1.88, -2.77], ["Se", -1.29, -1.87, 3.15], ["Se", -1.29, 1.87, 3.15], ["Se", 3.5, -1.88, 0.73], ["Se", 3.5, 1.89, 0.73], ["Se", 1.93, 0.0, 3.64], ["As", -0.31, 0.0, 4.52]], "-1": [["As", 2.78, -0.05, -0.83], ["As", 1.34, 2.0, 1.79], ["As", 1.31, -2.11, 1.98], ["Se", -3.4, 0.02, 0.76], ["Se", -1.75, -1.9, -2.38], ["Se", -1.82, 1.82, -2.41], ["Se", 0.34, 3.69, 0.18], ["Se", 0.3, -3.78, 0.22], ["Se", 1.8, -1.93, -2.75], ["Se", 1.87, 1.89, -2.82], ["Se", -1.24, 1.86, 3.22], ["Se", -1.25, -1.91, 3.21], ["Se", 3.57, 1.75, 0.76], ["Se", 3.55, -1.91, 0.65], ["Se", 1.99, -0.06, 3.73], ["As", -0.25, -0.01, 4.58]]}}}, "notes": {"on all the methods": ["Charges from +1 to −1 were calculated, in a supercell of 50 atoms whose images lie 9.5 Å apart. There, at one mean-value k-point, away from Γ, VASP relaxed 49 defect structures with PBEsol, and then, with r²SCAN+rVV10, the best at each charge that the defect held. A relaxation stops, often at its first step in the second functional, once it is predicted to gain under 4 meV more in the first or 8 meV in the second (16 after its first step), and that gain is counted. One that runs out of steps may have up to 50 meV left. The size correction (after Kumagai and Oba) uses a static permittivity of 13 to 101 by axis. Of the structures in PBEsol, 16 began from random distortions on the reported site, at charges of +1 and −1, and one of these came to no usable end. Where PBEsol left other forms near the best there, the lowest few were relaxed in r²SCAN+rVV10 too. That stage found no clearly lower state that is counted. Since the first supercell's size can decide between close structures, two more of them, at a charge of −1, were relaxed in r²SCAN+rVV10 in a larger one too. No clearly lower state came of that. Each of three sites of Se had its own search through the charges. The numbers here are for the site Se1, on which the defect costs least in r²SCAN+rVV10, to within 0.05 eV, at a charge of −1.", "At a charge of −1 the extra electrons spread widely from each of the search's usual starting structures that settled in PBEsol, whose conduction band lies too low. So four distorted starting structures were relaxed again at a k-point where that band lies 0.24 eV higher. The lowest structure that kept those electrons localised was relaxed in r²SCAN+rVV10 at the usual k-point, and kept them there too.", "The levels on the other sites are only for information, and are from r²SCAN+rVV10's energies in the first supercell, counted from HSE06's valence-band top. On Se3 it costs 0.01 eV less in mid-gap, and has (+1/−1) at 0.87 eV. On Se2 it costs 0.24 eV more in mid-gap, and has (+1/−1) at 0.71 eV.", "Only the nearest neighbours are listed, so longer bonds may be left out.", "An element's sites are numbered in the order in which the structure lists them.", "Every value leaves out spin–orbit coupling, which in r²SCAN+rVV10 hardly changes the host's gap.", "The host was relaxed with its symmetry kept. On a coarser k-mesh that both codes took, VASP's gap with the supercell's PAW files differs from our DFT code's in HSE06 by −0.013 eV (−1.2%), and in DD-RSH-CAM by +0.009 eV (+0.9%).", "DD-RSH-CAM's share of exact exchange comes from the electronic permittivity in r²SCAN, and wasn't made self-consistent. Fitted to the screening in the random-phase approximation on r²SCAN's bands, its inverse range is 1.22 Å⁻¹.", "The search can still miss a lower structure. In 91 settled defects of a random sample, twelve further random starting structures at each charge that they held lowered the least energy at some Fermi level by over 0.1 eV in 11, in r²SCAN's first supercell. The median of those falls was 0.4 eV (17% of the gap), and the largest 1.9 eV. Counting unstable charges too, 27 of 424 states fell by over 0.1 eV. This record's values include no such further random structures.", "To scale any error here, 0.1 eV is 9.4% of this crystal's gap in HSE06. The tests and other runs of ours that the methods' notes cite mostly used earlier builds of the programs."], "on r²SCAN+rVV10": ["Aligned by the mean electrostatic potential, HSE06's valence-band top lies 0.15 eV below r²SCAN+rVV10's, and its conduction-band bottom 0.17 eV above r²SCAN+rVV10's, whose gap is 0.74 eV with the supercell's settings. Unless it is said below, a deep level stays put while those edges move, so its depth changes by that edge's shift.", "With r²SCAN+rVV10, VASP also relaxed the states that are stable or nearly so in a larger supercell, of 100 atoms whose images lie 13.7 Å apart, and corrected them likewise. That changed their energies by +0.01 eV at +1 and −0.15 eV at −1. In that cell they and the perfect crystal were last relaxed with four k-points in place of one, which by itself changed their energies by up to 0.06 eV. The results include those changes, while the structures are the first cell's. Any other charge takes the change of the nearest one that was repeated. Counting from the valence-band top, the first cell alone gave (+1/−1) at 0.83 eV.", "The level (+1/−1) takes more than one electron at once (negative U), and there the charge 0 lies 0.30 eV higher by a hydrogen-like estimate.", "At a charge of +1, it has 3 As at 2.87 to 3.00 Å, where Se had 3 As at 2.53 to 2.62 Å, and lies 0.3 Å off the site. At a charge of −1, it has 3 As at 2.90 to 3.17 Å and 3 Se at 3.49 to 3.53 Å, where Se had 3 As at 2.53 to 2.62 Å and 2 Se at 3.68 Å, and lies 0.3 Å off the site.", "I₂ is taken as no richer than at 1000 K and 1 bar, and all else is at 0 K.", "The supercell's shape and volume were held, and the strain around this I reaches its images, so the formation energies may be too high or too low.", "The chemical potentials rest on energies at 0 K in r²SCAN+rVV10, by our DFT code, of the elements, the host and any competing phases, each relaxed within its symmetry and searched for lower magnetic states in small cells. Those phases were picked from lists of known and predicted crystals by earlier calculations and learned potentials' estimates, so one may have been missed. Unmeasured cells that seem to be only the host with a little of the guest weren't counted.", "By these energies, which may misrank them, this crystal lies at least 14 meV per atom above another form of its formula. Competing phases that are at least four fifths that formula were raised by as much for that part of their atoms, or that difference would count many times over."], "on HSE06": ["Our DFT code then relaxed the perfect cell and two of the defect's structures in HSE06, on the same lattice but without dispersion forces. The perfect cell's atoms moved by up to 0.03 Å, which gained 0.09 eV, and the defect's structures were given the same moves beforehand. The valence-band top and the gap of 1.02 eV are HSE06's by our DFT code for the crystal's own cell, whose atoms were relaxed likewise, but on a k-mesh and with its symmetry kept. That narrowed the gap by 0.04 eV.", "At each structure's end our DFT code searched for a lower electronic state, with the net spin free. The atoms were held in that search, so it can miss a state that is lower only once they have moved. For the states that count it found none more than 0.03 eV lower.", "With r²SCAN+rVV10, VASP also relaxed the states that are stable or nearly so in a larger supercell, of 100 atoms whose images lie 13.7 Å apart, and corrected them likewise. That changed their energies by +0.01 eV at +1 and −0.15 eV at −1. In that cell they and the perfect crystal were last relaxed with four k-points in place of one, which by itself changed their energies by up to 0.06 eV. HSE06 wasn't run in that cell, and its energies at those charges are given the same changes. Any other charge takes the change of the nearest one that was repeated.", "As the Fermi level rises through the gap, the defect's charge goes from +1 to −1. (+1/−1) lies 0.78 eV above the valence-band top and 0.25 eV below the conduction-band bottom. It takes more than one electron at once (negative U), and there the charge 0 lies 0.24 eV higher by a hydrogen-like estimate.", "Counting from the valence-band top, the study from r²SCAN+rVV10's energies, in HSE06's gap of 1.06 eV on r²SCAN's structure, has (+1/−1) at 0.76 eV.", "At a charge of +1, it has 3 As at 2.84 to 3.01 Å, where Se had 3 As at 2.51 to 2.61 Å, and lies 0.3 Å off the site. At a charge of −1, it has 3 As at 2.87 to 3.16 Å and 1 Se at 3.48 Å, where Se had 3 As at 2.51 to 2.61 Å, and lies 0.4 Å off the site.", "The defect's own relaxation in HSE06 gained 0.02 eV at +1 and 0.05 eV at −1."], "on DD-RSH-CAM": ["Our DFT code then relaxed the perfect cell and two of the defect's structures in DD-RSH-CAM, on the same lattice but without dispersion forces. The perfect cell's atoms moved by up to 0.02 Å, which gained 0.05 eV, and the defect's structures were given the same moves beforehand. The valence-band top and the gap of 0.94 eV are DD-RSH-CAM's by our DFT code for the crystal's own cell, whose atoms were relaxed likewise, but on a k-mesh and with its symmetry kept. That narrowed the gap by 0.02 eV. DD-RSH-CAM's share of exact exchange falls from 100% at short range to 6% at long range, which is the inverse of the crystal's electronic permittivity, and is half way between at 0.4 Å.", "At each structure's end our DFT code searched for a lower electronic state, with the net spin free. The atoms were held in that search, so it can miss a state that is lower only once they have moved. For the states that count it found none more than 0.03 eV lower.", "With r²SCAN+rVV10, VASP also relaxed the states that are stable or nearly so in a larger supercell, of 100 atoms whose images lie 13.7 Å apart, and corrected them likewise. That changed their energies by +0.01 eV at +1 and −0.15 eV at −1. In that cell they and the perfect crystal were last relaxed with four k-points in place of one, which by itself changed their energies by up to 0.06 eV. DD-RSH-CAM wasn't run in that cell, and its energies at those charges are given the same changes. Any other charge takes the change of the nearest one that was repeated.", "As the Fermi level rises through the gap, the defect's charge goes from +1 to −1. (+1/−1) lies 0.73 eV above the valence-band top and 0.21 eV below the conduction-band bottom. It takes more than one electron at once (negative U), and there the charge 0 lies 0.20 eV higher by a hydrogen-like estimate.", "Counting from the valence-band top, the study from r²SCAN+rVV10's energies, in HSE06's gap of 1.1 eV, has (+1/−1) at 0.76 eV. That puts (+1/−1) 0.31 eV below HSE06's conduction-band bottom.", "At a charge of +1, it has 3 As at 2.84 to 3.01 Å, where Se had 3 As at 2.52 to 2.61 Å, and lies 0.3 Å off the site. At a charge of −1, it has 3 As at 2.90 to 3.16 Å and 1 Se at 3.47 Å, where Se had 3 As at 2.52 to 2.61 Å, and lies 0.4 Å off the site.", "The defect's own relaxation in DD-RSH-CAM gained 0.01 eV at +1 and 0.05 eV at −1."]}, "run_times": ["HSE06 single point, with a search for lower states, in our DFT code (50 atoms): 231 s on 8 vCPUs (AMD EPYC).", "HSE06 relaxation, with a search for lower states, in our DFT code, 3 runs (50 atoms): 121 to 791 s each on 8 vCPUs (AMD EPYC, Intel Xeon).", "HSE06 band edges of the host in our DFT code (10 atoms): 22 s on 16 vCPUs (AMD EPYC).", "HSE06 relaxation of the host's own cell in our DFT code (10 atoms): 69 s on 8 vCPUs (AMD EPYC).", "HSE06 band edges of the host in our DFT code (10 atoms): 39 s on 8 vCPUs (AMD EPYC).", "DD-RSH-CAM single point, with a search for lower states, in our DFT code (50 atoms): 186 s on 8 vCPUs (AMD EPYC).", "DD-RSH-CAM relaxation, with a search for lower states, in our DFT code, 3 runs (50 atoms): 165 to 995 s each on 8 vCPUs (AMD EPYC, Intel Xeon).", "DD-RSH-CAM band edges of the host in our DFT code (10 atoms): 30 s on 16 vCPUs (AMD EPYC).", "DD-RSH-CAM relaxation of the host's own cell in our DFT code (10 atoms): 66 s on 8 vCPUs (AMD EPYC).", "DD-RSH-CAM band edges of the host in our DFT code (10 atoms): 181 s on 8 vCPUs (Intel Xeon).", "HSE06 single point of a reference in our DFT code, 2 runs (3 to 4 atoms): 17 s each on 8 vCPUs (AMD EPYC).", "r²SCAN+rVV10 single point, with a search for lower states, in our DFT code, 3 runs (50 atoms): 42 to 105 s each on 8 vCPUs (AMD EPYC, Intel Xeon).", "r²SCAN+rVV10 single point of a reference in our DFT code, 2 runs (3 to 4 atoms): 3 to 4 s each on 8 vCPUs (AMD EPYC)."]}